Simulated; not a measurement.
{"formula": "CsBiCdTe3", "space_group": "Cmcm", "property": "refractive index and optical absorption", "method": {"name": "r²SCAN with spin–orbit coupling, by independent particles, with the shift that would give HSE06's gap without the coupling, and without excitons, local fields or phonons", "program": "dft", "known_error": "In our tests it missed 15 measured gaps of compounds of Tl, Pb or Bi by 0.4 eV on average, mostly too low, and eight refractive indices were 4% too high."}, "notes": ["Each transition is smeared by 0.1 eV, which limits how well an onset is placed.", "The remaining notes are on the crystal's structure and ground state.", "The ground state's two gaps alone don't show whether spin–orbit coupling has inverted the bands.", "Without spin–orbit coupling, the gap in r²SCAN+rVV10 of a compound of Pb, Bi or Po can be far wider than the real one, as it is in PbTe and Bi₂Te₃.", "With spin–orbit coupling a gap in r²SCAN+rVV10 is usually too narrow, unless the bands are inverted, so it needn't be nearer the real one than the gap without."], "caution": "Some of these results are doubtful; see the notes after them.", "structure": {"cell": {"a": 4.581, "b": 16.568, "c": 11.889}, "sites": [["Cs", "4c", 0, 0.2528, 0.25], ["Bi", "4a", 0, 0, 0], ["Cd", "4c", 0, 0.544, 0.25], ["Te", "4c", 0, 0.9379, 0.25], ["Te", "8f", 0, 0.3717, 0.5445]], "relaxed_in": "r²SCAN+rVV10", "starting_structure": "a calculated one, made by putting other elements into a structure from the Materials Project or the Crystallography Open Database and relaxing it with the learned potential PET-OMat"}, "values": {"refractive_index_at_long_wavelengths": 3.44, "electronic_permittivity": 11.8, "refractive_index_at_589_nm": 3.49, "refractive_index_at_589_nm_by_polarisation": {"along a": 4.21, "along b": 3.67, "along c": 3.05}, "birefringence_at_long_wavelengths": 0.786, "birefringence_at_589_nm": 1.157, "abbe_number": null, "onset_of_direct_absorption_at_1_per_μm_eV": 1.05, "onset_above_band_gap_eV": 0.25, "onset_of_direct_absorption_at_10_per_μm_eV": 1.41, "direct_absorption_at_589_nm_per_μm": 41, "efficiency_of_an_ideal_solar_cell_0.5_μm_thick_by_direct_absorption_percent": 22.3}, "ground_state": {"method": "r²SCAN+rVV10", "program": "dft", "energy_above_hull_meV_per_atom": 0, "magnetic_order": "none"}, "notes_on_the_results": {"notes": ["Every transition is moved up by 0.25 eV, which without the coupling would make the least direct gap 1.50 eV, as in HSE06. The coupling narrows r²SCAN's least direct gap by 0.57 eV, to 0.68 eV, which the shift makes 0.93 eV. It narrows r²SCAN's band gap by 0.50 eV, and the same change turns the 1.30 eV in HSE06 into 0.80 eV.", "The absorption at 589 nm is rough: near that height above the edge, a sum on this k-mesh without the coupling is up to 60% off the converged absorption. The absorption that is given below without the coupling is the converged one.", "Some polarisation reaches 1 per μm at 1.00 eV, and at 1.16 eV all of them do, a spread of 0.17 eV. By axis, it is first reached at 1.00 eV along a, 1.16 eV along b and 1.05 eV along c.", "Up to 8 eV, the mean ε₂, smoothed by 0.1 eV, has peaks of 13 at 2.1 eV and 12 at 4.0 eV.", "Light of 589 nm lies above the direct gap, so the index there is the real part of a complex one, which we haven't tested and which can change fast with the wavelength. The mean index doesn't rise from 656 nm to 486, where it is 3.85 and 2.81, so it has no Abbe number.", "Sunlight (AM1.5G) offers 54.5 mA/cm² above the band gap of 0.80 eV, of which a film 500 nm thick on a mirror, with no reflection at its front, absorbs 47.3 by direct transitions. With only the radiative loss of a perfect absorber with that gap, a film's efficiency would be 22.3%.", "Without the coupling, by the same functional and shift, absorption would reach 1 per μm at 1.55 eV, which is 0.25 eV above its band gap of 1.30 eV; the spread between polarisations would be 0.89 eV; at 589 nm the absorption would be 33 per μm and the index 3.68; a film's efficiency would be 24.7%."]}, "run_times": {"this_property": ["r²SCAN single point, 2 runs (12 atoms): 12 s (24 k-points) and 41 s (96 k-points) on 4 vCPUs (Intel Xeon).", "r²SCAN single point with band energies, 3 runs (12 atoms, 24 k-points): from 9 s (bands at 10 k-points) to 37 s (bands at 49 k-points) on 4 vCPUs, summing to 68 s.", "HSE06 single point with band energies (12 atoms, 48 k-points, bands at 3 k-points): 25 s on 32 vCPUs (AMD EPYC).", "r²SCAN+SOC single point with band energies (12 atoms, 24 k-points, with a search for the band edges over many further k-points): 49 s on 16 vCPUs (Intel Xeon).", "r²SCAN+SOC single point with independent-particle optics (12 atoms, 108 k-points, 864-point k-mesh for the optics, 336 bands): 6.4 min on 16 vCPUs (AMD EPYC).", "r²SCAN single point with independent-particle optics (12 atoms, 108 k-points, 864-point k-mesh for the optics, 168 bands): 86 s on 16 vCPUs (Intel Xeon).", "r²SCAN single point with independent-particle optics (12 atoms, 48 k-points, 24-point k-mesh for the optics, 168 bands, k·p interpolation between the k-points): 3.1 min on 4 vCPUs (Intel Xeon).", "Together these used 2.9 vCPU-hours."]}}